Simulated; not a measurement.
{"formula": "ScTi3", "space_group": "P6_3/mmc", "property": "relaxed structure and formation energy", "method": {"name": "r²SCAN", "program": "our DFT code", "known_error": "On alloys and other crystals with few anions or none in our tests, it missed measured formation enthalpies by 0.05 eV per atom and volumes by 1.5% on average. Its competing phases and elements may have used any of our builds. Put on one zero, their energies agreed within 0.13 meV per atom in nine of ten, but about one magnetic run in fifty ended in another state."}, "notes": ["A learned potential took the relaxation's first steps, and DFT finished it. No distortion of lower symmetry was looked for, except any that an order of spins or orbitals brings, so the crystal may be unstable against one.", "The hull is built from a list of measured and predicted phases of these elements, in the same method. Most of those were relaxed by a learned potential and then loosely by DFT, which in a few left the potential's cell as it was.", "In our tests the cohesive energies of 22 transition metals missed by 0.4 eV per atom on average, and a compound carries its elements' errors in proportion.", "The states at the Fermi level are averaged over about 0.1 eV.", "The formation energy is relative to hcp Sc (ferromagnetic in r²SCAN, unlike the real metal; the moments lower that metal by about 40 meV per Sc atom) and ω-Ti (lower in r²SCAN than its usual form).", "Our list of phases has no other structure of this formula, so none was compared."], "caution": "Some of these results are doubtful; see the notes after them.", "values": {"formation_energy_eV_per_atom": 0.075, "energy_above_hull_meV_per_atom": 75, "cohesive_energy_eV_per_atom": 4.45, "band_gap_eV": 0.0, "states_at_fermi_level_per_eV_per_atom": 0.86, "unenhanced_sommerfeld_coefficient_mJ_per_K2_per_mol_of_atoms": 2.03, "density_g_per_cm3": 4.15, "volume_Å3_per_atom": 18.84, "magnetic_order": "ferrimagnetic", "kind_of_order_is_decided_in_this_method": false, "net_moment_μB_per_formula_unit": 0.0, "dimensions_of_bonding": 3, "is_polar": false, "nearest_neighbours_Å": {"Ti–Ti": 2.9, "Sc–Ti": 2.97}, "neighbours": {"Sc": "12 Ti (6 at 2.97 and 6 at 3.04 Å) [anticuboctahedron]", "Ti": "8 Ti (4 at 2.90, 2 at 2.93 and 2 at 3.14 Å) and 4 Sc (2 at 2.97 and 2 at 3.04 Å) [anticuboctahedron]"}, "lowest_mixture_of_other_formulas": [{"formula": "Ti", "share_of_atoms": 0.75}, {"formula": "Sc", "share_of_atoms": 0.25}], "energy_above_that_mixture_meV_per_atom": 75}, "structure": {"cell": {"a": 6.077, "c": 4.713}, "sites": [["Sc", "2c", "1/3", "2/3", 0.25], ["Ti", "6h", 0.8391, 0.6782, 0.25]], "relaxed_in": "r²SCAN", "before_relaxation": {"source": "a calculated one from the Open Quantum Materials Database", "space_group": "P6_3/mmc", "cell": {"a": 6.038, "c": 4.687}, "sites": [["Sc", "2c", "1/3", "2/3", 0.25], ["Ti", "6h", 0.8393, 0.6786, 0.25]]}}, "repeats": [{"of": "relaxation and ground state", "report": ["VASP relaxed ScTi₃ again in r²SCAN, from our DFT code's structure but with its own starting spins, with VASP's own PAW files and energies of the elements. Our DFT code's values are in brackets.", "It has space group P6_3/mmc, with a = 6.080 Å (6.077 Å), c = 4.724 Å (4.713 Å).", "Formation energy: 0.074 eV per atom (0.075).", "Volume: 18.90 Å³ per atom (18.84).", "Gap: 0.00 eV (0.00).", "Net moment: 0.03 μB per formula unit (0.00).", "Largest site moment: 0.38 μB (0.24).", "Magnetism: undecided, since the lowest states are too close to rank with confidence. The results here are for one of them, which is ferrimagnetic, with a net moment of 0.03 μB per formula unit (μ₀M = 0.004 T). Spins are opposed in 2/3 of the Ti–Ti pairs at 2.91 Å and in 2/3 at 2.93 Å. The moments within atomic spheres, whose radii are about 0.4 of each atom's shortest bond and so grow with it, are Ti 0.20 and −0.38 μB. DFT often gives a metal weak moments that the real one lacks, so these may not be real.", "This is the lowest state found from nine collinear starts. On the structure relaxed from parallel spins, rougher runs with fewer k-points give the states these energies in meV per Ti, by the share of Ti–Ti pairs that are opposed: no moments, 0; all at 4.28 Å (0.3 μB on only 1/3 of the Ti), +0.3; 1/3 at 2.90 Å and all at 4.28 Å, +0.3. The order that ends lowest has 2/3 at 2.90 Å and none at 4.28 Å opposed. With each relaxed and with the full k-points, this state lies 0.6 meV per Ti below the state without moments."], "run_times": {"this_calculation": ["The learned potential PET-OMat, finite-difference Hessian to precondition DFT's relaxation, 3 runs (8 atoms): 9 to 14 s each on 4 vCPUs (AMD EPYC), summing to 34 s."]}}], "notes_on_the_results": {"notes": ["The relaxed crystal is itself among the listed phases, one built by analogy with a form of ScHf₃.", "The magnetic order is undecided, since the lowest states are too close to rank with confidence. DFT often gives a metal weak moments that the real one lacks, so this one's may not be real."]}, "run_times": {"relaxation_and_ground_state": ["The learned potential PET-MAD, first guess at the structure, which DFT may not use (8 atoms): 18 s on 4 vCPUs (Intel Xeon).", "Our DFT code, r²SCAN single point, 18 runs (8 atoms): from 6 s (441 k-points, light settings) to 97 s (441 k-points, spin-polarised, light settings) on 4 vCPUs (AMD EPYC), summing to 9.8 min.", "Our DFT code, r²SCAN single point, 9 runs (spin-polarised): from 13 s (8 atoms, 490 k-points, light settings) to 40 s (16 atoms, 216 k-points, light settings) on 16 vCPUs (AMD EPYC), summing to 3.7 min.", "Our DFT code, r²SCAN relaxation (8 atoms, 288 k-points, 5 steps): 9 s on 4 vCPUs (AMD EPYC).", "Our DFT code, r²SCAN single point with band energies (8 atoms, 704 k-points, bands at 316 k-points, spin-polarised): 17 s on 16 vCPUs (AMD EPYC).", "Together these used 1.7 vCPU-hours."]}}